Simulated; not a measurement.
{"formula": "Ga2TeS2", "space_group": "Cc", "property": "point defect", "of": {"defect": "Pm on Ga's site", "site": ["Ga", "4a", 0, 0.0707, 0]}, "method": {"name": "r²SCAN+rVV10 supercell at one k-point, searched from several starting structures in PBEsol, corrected for its size, and set against HSE06's band edges, with the 4f electrons of Pm held in the core, as many as Pm³⁺ has", "program": "VASP 6.6.1, with our DFT code for the band edges and the permittivity, and pydefect 0.10.1 for the correction", "known_error": "This sort of defect wasn't checked systematically, but donors' levels deeper than 0.1 eV were 0.4 eV from measured ones on average, and anion vacancies' 0.6 eV; any level at which the 4f shell of Pm gains or loses an electron is missing, and so is any charge that needs one; formation energies were 0.5 eV off for Schottky and Frenkel pairs, nearly all in halides, and a like calculation of neutral oxygen vacancies was 0.8 eV off."}, "notes": ["Charges from +2 to −4 were calculated, in a supercell of 50 atoms whose images lie 10.5 Å apart. There, at one mean-value k-point, away from Γ, VASP relaxed 26 defect structures with PBEsol, and then, with r²SCAN+rVV10, the best at each charge that the defect held. A relaxation stops, often at its first step in the second functional, once it is predicted to gain under 4 meV more in the first or 8 meV in the second, and that gain is counted. One that runs out of steps may have up to 50 meV left. The size correction (after Kumagai and Oba) uses a static permittivity of 9.4 to 14.1 by axis. Of two sites it is on the one that is lowest at a charge of 0, by 0.12 eV in PBEsol. Its other charges were started only there, and on another site its levels may differ.", "An electron that might trap itself beside it wasn't sought. Only the nearest neighbours are listed, so longer bonds may be left out.", "The remaining notes are on the crystal's structure and ground state.", "The gap in r²SCAN+rVV10 is typically 20 to 30% too narrow, by our tests.", "With spin–orbit coupling a gap in r²SCAN+rVV10 is usually too narrow, so it needn't be nearer the real one than the gap without."], "caution": "Some of these results are doubtful; see the notes after them.", "structure": {"cell": {"a": 11.956, "b": 6.483, "c": 7.385, "beta": 119.77}, "sites": [["Ga", "4a", 0, 0.0707, 0], ["Ga", "4a", 0.1481, 0.4065, 0.4809], ["Te", "4a", 0.3529, 0.3598, 0.0979], ["S", "4a", 0.0313, 0.4126, 0.1149], ["S", "4a", 0.1877, 0.0886, 0.6061]], "relaxed_in": "r²SCAN+rVV10", "starting_structure": "a calculated one from the Open Quantum Materials Database"}, "values": {"stable_charges": null, "transition_levels": null, "formation_energy_with_fermi_level_at_valence_band_top_eV": null, "formation_energy_with_fermi_level_in_mid_gap_eV": null}, "ground_state": {"method": "r²SCAN+rVV10", "program": "our DFT code", "energy_above_hull_meV_per_atom": 58, "magnetic_order": "none"}, "notes_on_the_results": {"notes": ["The band edges are HSE06's, by our DFT code, 2.5 eV apart. Aligned by the mean electrostatic potential, HSE06's valence-band top lies 0.32 eV below r²SCAN+rVV10's, and its conduction-band bottom 0.24 eV above r²SCAN+rVV10's, whose gap is 1.97 eV with the supercell's settings. These values leave out spin–orbit coupling, which narrows the ground state's gap by 0.11 eV. Unless it is said below, a deep level stays put while those edges move, so its depth changes by that edge's shift.", "The defect's levels aren't settled, since at a charge of +2 and −4 the whole cell rearranged. Started from the same rearrangement, the perfect supercell gains nothing that matters in PBEsol, so the rearrangement is the defect's own, and reaches too far for this cell.", "The study goes on without counting those runs of the defect, so none of the numbers below is settled. That leaves no calculated state at a charge of +2 and −4, though one there may be stable. It may lie far lower, so any formation energy below may be far too high, and any charge beyond those that were calculated is a guess. As the Fermi level rises through the gap, the defect's charge goes from +1 to 0, then −2. (+1/0) lies 0.20 eV above the valence-band top and 2.33 eV below the conduction-band bottom: its hole traps itself on a single Te (one with 3 Ga neighbours). That comes from the closed shell's own orbital, counted from the band edge, which avoids the self-interaction that spreads such a carrier. This level moves with that edge, so HSE06's shift is no part of its depth. In our tests a carrier that spreads this far over its neighbours came out 0.2 to 0.3 eV too deep in a cell of the usual size. This study doesn't try the perfect crystal, which may trap a hole as deeply by itself. (0/−2) lies 2.25 eV above the valence-band top and 0.27 eV below the conduction-band bottom. It takes more than one electron at once (negative U), and there the charge −1 lies 0.50 eV higher.", "At a charge of 0, it has 3 S at 2.60 to 2.89 Å and 2 Te at 3.05 to 3.21 Å, where Ga had 2 S at 2.23 to 2.34 Å and 2 Te at 2.60 to 2.63 Å, and lies 0.7 Å off the site, and one S atom has moved 0.8 Å away from the defect's site. At a charge of −2, it has 4 S at 2.63 to 3.05 Å and 2 Te at 3.06 to 3.23 Å, where Ga had 2 S at 2.23 to 2.34 Å and 2 Te at 2.60 to 2.63 Å, and lies 0.6 Å off the site, and one S atom has moved 1.5 Å towards the defect's site. At a charge of +1 the defect has the trapped hole. 38% of its orbital is on one Te, with 25% in all on two S and 11% on one Pm, up to 5.6 Å away. The Te's 3 bonds to Ga, of 2.58 to 2.63 Å, lengthen by between 0.03 and 0.08 Å.", "Formation energy, not settled: 1.70 eV with the Fermi level in mid-gap (1.50 eV at the valence-band top and 1.15 eV at the conduction-band bottom), under the conditions of growth that favour the defect most, with chemical potentials, counted from the elements at 0 K, of −4.63 eV for Pm and −0.59 eV for Ga, in equilibrium with solid Ga₂S₃ from the Materials Project and solid Pm₃GaS₆ (structure by analogy). These energies put the crystal 40 meV per atom above its competing phases of other formulas, so it is taken as level with them, which narrows the chemical potentials' range or fixes them.", "At a charge of −2 the defect can capture a hole from the valence-band top, which frees 1.76 eV. Its luminescence isn't settled, since its levels aren't, so these numbers are only for information. The atoms then rearrange, by 16.7 amu^½ Å in mass-weighted distance, and give 0.68 eV to phonons, so the emission peaks at 1.07 eV. An atom moves by 1.5 Å or more, so that distance is too long if a like site lies nearer. By the forces that set off that motion, the phonons' mean energy is 17 meV, and so the Huang–Rhys factor is 40. That makes the band 0.25 eV wide at half its height in the cold, and 0.45 eV at 300 K. The two states' parabolas cross 0.42 eV up, which is the classical barrier to capture without light. Any error in HSE06's gap passes into these energies. This capture is at the level (−1/−2), 1.76 eV above the valence-band top and 0.77 eV below the conduction-band bottom. That isn't among the levels above, since the state at a charge of −1 misses being stable by 0.50 eV where it comes nearest. In that state, with one unpaired electron and 46% of the atoms' spin on one Ga and one Pm, it has 3 S at 2.60 to 2.83 Å and 2 Te at 3.02 to 3.18 Å, where Ga had 2 S at 2.23 to 2.34 Å and 2 Te at 2.60 to 2.63 Å, and lies 0.7 Å off the site, and one S atom has moved 0.8 Å away from the defect's site.", "At a charge of +2, −2 and −4 at least one starting structure didn't settle, or rearranged the whole cell, and is left out. The 4f electrons of Pm are held in the core, so any band edge, level or trapping that they would bring is left out. That near the conduction-band bottom, and at so high a charge, (0/−2) may not lie in the gap at all, given the error of the correction for the cell's size.", "These further numbers aren't settled. States at a charge of +2 and −4 aren't counted, since the whole cell rearranged. If they are counted, then by r²SCAN+rVV10's own states, at +2, 0, −1, −2, −3 and −4, without the trapped one, (+2/0) lies 0.33 eV above the valence-band top, and the uncounted state at a charge of −4 misses being stable by 0.25 eV.", "The remaining notes are on the crystal's structure and ground state.", "The crystal lies 58 meV per atom above another structure of this formula, one from the Materials Project in space group I4_1md."]}, "run_times": {"this_property": ["Our DFT code, r²SCAN single point, 2 runs (10 atoms): 8 s (36 k-points) and 23 s (180 k-points) on 4 vCPUs (AMD EPYC).", "Our DFT code, r²SCAN single point with band energies (10 atoms, 36 k-points, bands at 90 k-points): 10 s on 16 vCPUs (AMD EPYC).", "Our DFT code, r²SCAN single point with band energies, 3 runs (10 atoms): from 8 s (36 k-points, bands at 5 k-points) to 23 s (100 k-points, bands at 4 k-points) on 4 vCPUs, summing to 42 s.", "Our DFT code, HSE06 single point with band energies (10 atoms, 36 k-points, bands at 1 k-point): 84 s on 16 vCPUs (Intel Xeon).", "Our DFT code, r²SCAN DFPT Γ-point phonons, permittivity and Born charges with their ground state (10 atoms, 60 k-points, further k-points of its own for the field's response): 44 s on 16 vCPUs (AMD EPYC).", "pydefect, finite-size charge corrections, 35 runs: 2 to 3 s each on 4 vCPUs, summing to 88 s.", "Its runs, timed or not, include those on the perfect crystal, and any on an element, but not those behind its hull of competing phases."]}}